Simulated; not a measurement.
{"formula": "IrSbBr6", "space_group": "C2", "property": "refractive index and optical absorption", "method": {"name": "r²SCAN+rVV10 by independent particles, moved to HSE06's gap, without excitons, local fields, phonons or spin–orbit coupling", "program": "dft", "known_error": "In our tests on 54 crystals with direct gaps over 1.2 eV, it missed the refractive index measured below the gap by 3% on average, while Abbe numbers were about a quarter too high, and absorption near the edge was often only half the measured."}, "notes": ["Local fields would lower the index and the absorption most for light polarised perpendicular to its layers. In our tests on four layered semiconductors, that index less the one within the layers was 0.2 to 0.6 too high, so a large birefringence may be half the real one, and a small one many times too small or of the wrong sign. If p, d or f levels of Ir and Sb form a band edge, spin–orbit coupling mixes them, which can brighten a weak or forbidden transition, though not one that parity forbids.", "The onsets share the error of HSE06's gap. In our tests on nine compounds of Pd, Pt or Ir without moments, none an oxide, fluoride or chloride, HSE06 missed the measured gap by 0.3 eV on average, either way.", "Coordinates of k are in the reciprocal axes of the conventional cell.", "The remaining notes are on the crystal's structure and ground state.", "In our tests on compounds of Rh, Ir, Pd, Pt or Au with oxygen or a halogen, the gap in r²SCAN+rVV10 was typically 30 to 50% narrower than HSE06's, which may itself be too wide."], "caution": "Some of these results are doubtful; see the notes after them.", "values": {"refractive_index_at_long_wavelengths": 2.34, "electronic_permittivity": 5.5, "refractive_index_at_589_nm": 2.52, "refractive_index_at_589_nm_by_polarisation": {"nearly perpendicular to the ab plane": 2.44, "along b": 2.56, "at 5° from a": 2.57}, "birefringence_at_long_wavelengths": 0.104, "birefringence_at_589_nm": 0.125, "abbe_number": null, "onset_of_direct_absorption_at_1_per_μm_eV": 2.5, "onset_above_band_gap_eV": 0.26, "onset_of_direct_absorption_at_10_per_μm_eV": 3.37, "direct_absorption_at_589_nm_per_μm": 0, "efficiency_of_an_ideal_solar_cell_0.5_μm_thick_by_direct_absorption_percent": 10.9}, "structure": {"cell": {"a": 6.722, "b": 11.672, "c": 6.533, "beta": 109.68}, "sites": [["Ir", "2a", 0, 0, 0], ["Sb", "2a", 0, 0.3326, 0], ["Br", "4c", 0.225, 1.0021, 0.7638], ["Br", "4c", 0.2303, 0.1475, 0.2476], ["Br", "4c", 0.2256, 0.85, 0.2438]], "relaxed_in": "r²SCAN+rVV10", "starting_structure": "a calculated one from the Open Quantum Materials Database"}, "ground_state": {"method": "r²SCAN+rVV10", "program": "dft", "energy_above_hull_meV_per_atom": 41, "magnetic_order": "none"}, "notes_on_the_results": {"notes": ["Every transition is moved up by 0.82 eV, which makes the least direct gap 2.46 eV, as in HSE06. The band gap in HSE06 is 2.23 eV, and without phonons nothing is absorbed between the two.", "The transition across r²SCAN+rVV10's least direct gap, at a point near k = (0, 0.65, 0.49), is weak: its Kane energy 2|p|²/m is 0.05 eV, as a mean over polarisations. The first transition at that point whose mean Kane energy is 1 eV or more lies 2.81 eV higher.", "The polarisations' onsets lie close together: their spread, from where one reaches 1 per μm to where all do, is 0.06 eV.", "Up to 9 eV, the mean ε₂, smoothed by 0.1 eV, has peaks of 1.0 at 2.8 eV, 5.7 at 4.1 eV and 8.5 at 5.3 eV.", "The mean index rises by 0.2496 from 656 to 486 nm, for an Abbe number of 6.1, which doesn't count, since the crystal absorbs at or near those wavelengths.", "Sunlight (AM1.5G) offers 10.1 mA/cm² above the band gap of 2.23 eV, of which a film 500 nm thick on a mirror, with no reflection at its front, absorbs 6.2 by direct transitions. With only the radiative loss of a perfect absorber with that gap, a film's efficiency would be 10.9%.", "Spin–orbit coupling, which is left out, narrows the least direct gap by 0.16 eV, and may move the onsets by as much."]}, "run_times": {"this_property": ["HSE06 single point with band energies (8 atoms, 4×4×4 k-mesh, bands at 3 k-points): 34 s on 16 vCPUs (Intel Xeon).", "r²SCAN+rVV10 single point with independent-particle optics (8 atoms, 80 k-points, 85 bands, k·p interpolation between the k-points): 50 s on 4 vCPUs (Intel Xeon).", "r²SCAN+rVV10 single point with independent-particle optics (8 atoms, 80 k-points, 1 k-point for the optics, 21 empty bands): 58 s on 4 vCPUs (Intel Xeon).", "Together these used 16 vCPU-minutes."]}}